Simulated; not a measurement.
{"formula": "Nd2As4O9", "space_group": "P-1", "property": "infrared spectrum", "method": {"name": "r²SCAN, from the harmonic vibrations at Γ and the Born charges", "program": "our DFT code", "known_error": "In our tests of r²SCAN on 200 measured infrared and Raman lines of 41 crystals, half of the frequencies were within 1.6% and nine in ten within 7%, soft ones worst, but no intensity was compared with a measurement; none of those tests used our PAW files with 4f in the core."}, "notes": ["By symmetry, the optical modes are 45Ag, seen in Raman spectra alone; and 42Au, seen in infrared spectra alone.", "Only a few kinds of bond are examined in naming a mode's motion, so it may also stretch others.", "The lines are at their harmonic, transverse frequencies. Stability away from Γ wasn't calculated. Intensities are areas, averaged over directions and for a mole of the formula as it's written. A relative one has the largest as 100, and is null where symmetry forbids the line. Only the main shares of the kinetic energy are given.", "The remaining notes are on the crystal's structure and ground state.", "Nd is calculated as trivalent, with its 4f electrons held in the core, so their moment and levels are left out. Its PAW file is pslibrary's, regenerated with an added f projector that was set by agreement with VASP.", "The gap in r²SCAN is usually too narrow, but the 4f levels that are left out, above all Pr's and Tb's, can really lie inside a wide gap, and make the real one narrower still."], "caution": "Some of these results are doubtful; see the notes after them.", "values": {"infrared_active_lines": 42, "strongest_line_cm-1": 615, "its_intensity_km_per_mol": 1420, "total_intensity_km_per_mol": 10545, "highest_polar_longitudinal_frequency_cm-1": 846, "lines": [{"frequency_cm-1": 22, "symmetry": "Au", "relative_intensity": 1, "raman_active": false, "kinetic_energy": "As 48%, O 40%"}, {"frequency_cm-1": 47, "symmetry": "Ag", "relative_intensity": null, "raman_active": true, "kinetic_energy": "As 56%, O 43%"}, {"frequency_cm-1": 67, "symmetry": "Ag", "relative_intensity": null, "raman_active": true, "kinetic_energy": "Nd 52%, As 29%, O 19%"}, {"frequency_cm-1": 75, "symmetry": "Au", "relative_intensity": 2, "raman_active": false, "kinetic_energy": "As 36%, O 32%, Nd 31%"}, {"frequency_cm-1": 80, "symmetry": "Ag", "relative_intensity": null, "raman_active": true, "kinetic_energy": "As 37%, Nd 35%, O 29%"}, {"frequency_cm-1": 82, "symmetry": "Au", "relative_intensity": 0, "raman_active": false, "kinetic_energy": "Nd 61%, As 24%, O 15%"}, {"frequency_cm-1": 87, "symmetry": "Ag", "relative_intensity": null, "raman_active": true, "kinetic_energy": "Nd 57%, As 29%"}, {"frequency_cm-1": 91, "symmetry": "Ag", "relative_intensity": null, "raman_active": true, "kinetic_energy": "Nd 48%, As 36%, O 17%"}, {"frequency_cm-1": 96, "symmetry": "Au", "relative_intensity": 0, "raman_active": false, "kinetic_energy": "Nd 45%, O 28%, As 27%"}, {"frequency_cm-1": 99, "symmetry": "Au", "relative_intensity": 0, "raman_active": false, "kinetic_energy": "As 58%, O 27%"}, {"frequency_cm-1": 106, "symmetry": "Ag", "relative_intensity": null, "raman_active": true, "kinetic_energy": "As 42%, Nd 40%, O 19%"}, {"frequency_cm-1": 113, "symmetry": "Ag", "relative_intensity": null, "raman_active": true, "kinetic_energy": "Nd 39%, As 31%, O 29%"}, {"frequency_cm-1": 119, "symmetry": "Ag", "relative_intensity": null, "raman_active": true, "kinetic_energy": "As 67%, O 19%"}, {"frequency_cm-1": 123, "symmetry": "Au", "relative_intensity": 1, "raman_active": false, "kinetic_energy": "As 40%, O 38%, Nd 22%"}, {"frequency_cm-1": 125, "symmetry": "Ag", "relative_intensity": null, "raman_active": true, "kinetic_energy": "As 49%, Nd 32%, O 19%"}, {"frequency_cm-1": 128, "symmetry": "Au", "relative_intensity": 2, "raman_active": false, "kinetic_energy": "As 53%, Nd 24%, O 23%"}, {"frequency_cm-1": 132, "symmetry": "Ag", "relative_intensity": null, "raman_active": true, "kinetic_energy": "As 44%, O 33%, Nd 23%"}, {"frequency_cm-1": 139, "symmetry": "Au", "relative_intensity": 0, "raman_active": false, "kinetic_energy": "O 46%, As 39%"}, {"frequency_cm-1": 141, "symmetry": "Ag", "relative_intensity": null, "raman_active": true, "kinetic_energy": "As 54%, Nd 24%, O 22%"}, {"frequency_cm-1": 143, "symmetry": "Ag", "relative_intensity": null, "raman_active": true, "kinetic_energy": "As 46%, O 38%, Nd 16%"}, {"frequency_cm-1": 146, "symmetry": "Au", "relative_intensity": 7, "raman_active": false, "kinetic_energy": "As 39%, O 34%, Nd 28%"}, {"frequency_cm-1": 151, "symmetry": "Ag", "relative_intensity": null, "raman_active": true, "kinetic_energy": "As 45%, Nd 30%, O 25%"}, {"frequency_cm-1": 158, "symmetry": "Au", "relative_intensity": 1, "raman_active": false, "kinetic_energy": "As 61%, O 21%, Nd 18%"}, {"frequency_cm-1": 159, "symmetry": "Ag", "relative_intensity": null, "raman_active": true, "kinetic_energy": "As 50%, O 38%"}, {"frequency_cm-1": 165, "symmetry": "Au", "relative_intensity": 5, "raman_active": false, "kinetic_energy": "Nd 37%, As 35%, O 28%"}, {"frequency_cm-1": 171, "symmetry": "Ag", "relative_intensity": null, "raman_active": true, "kinetic_energy": "O 45%, As 31%, Nd 24%"}, {"frequency_cm-1": 182, "symmetry": "Au", "relative_intensity": 13, "raman_active": false, "kinetic_energy": "As 52%, O 27%, Nd 22%"}, {"frequency_cm-1": 184, "symmetry": "Ag", "relative_intensity": null, "raman_active": true, "kinetic_energy": "O 39%, As 35%, Nd 26%"}, {"frequency_cm-1": 186, "symmetry": "Au", "relative_intensity": 0, "raman_active": false, "kinetic_energy": "O 51%, As 34%, Nd 15%"}, {"frequency_cm-1": 191, "symmetry": "Au", "relative_intensity": 6, "raman_active": false, "kinetic_energy": "O 47%, As 35%, Nd 18%"}, {"frequency_cm-1": 201, "symmetry": "Ag", "relative_intensity": null, "raman_active": true, "kinetic_energy": "As 46%, O 45%"}, {"frequency_cm-1": 202, "symmetry": "Au", "relative_intensity": 6, "raman_active": false, "kinetic_energy": "Nd 39%, O 35%, As 26%"}, {"frequency_cm-1": 205, "symmetry": "Ag", "relative_intensity": null, "raman_active": true, "kinetic_energy": "As 45%, O 34%, Nd 22%"}, {"frequency_cm-1": 211, "symmetry": "Au", "relative_intensity": 9, "raman_active": false, "kinetic_energy": "Nd 39%, As 36%, O 25%"}, {"frequency_cm-1": 213, "symmetry": "Ag", "relative_intensity": null, "raman_active": true, "kinetic_energy": "As 43%, Nd 36%, O 21%"}, {"frequency_cm-1": 219, "symmetry": "Ag", "relative_intensity": null, "raman_active": true, "kinetic_energy": "As 45%, Nd 35%, O 20%"}, {"frequency_cm-1": 231, "symmetry": "Au", "relative_intensity": 1, "raman_active": false, "kinetic_energy": "O 56%, As 38%", "motion": "bends As₄O₈ groups"}, {"frequency_cm-1": 241, "symmetry": "Au", "relative_intensity": 3, "raman_active": false, "kinetic_energy": "O 76%, As 20%", "motion": "bends As₄O₈ groups"}, {"frequency_cm-1": 247, "symmetry": "Au", "relative_intensity": 17, "raman_active": false, "kinetic_energy": "O 70%, As 24%", "motion": "bends As₂O₅ groups"}, {"frequency_cm-1": 250, "symmetry": "Ag", "relative_intensity": null, "raman_active": true, "kinetic_energy": "O 85%", "motion": "bends As₂O₅ groups"}, {"frequency_cm-1": 259, "symmetry": "Ag", "relative_intensity": null, "raman_active": true, "kinetic_energy": "O 78%, As 18%", "motion": "bends As₄O₈ groups"}, {"frequency_cm-1": 262, "symmetry": "Ag", "relative_intensity": null, "raman_active": true, "kinetic_energy": "O 85%", "motion": "stretches Nd–O"}, {"frequency_cm-1": 264, "symmetry": "Au", "relative_intensity": 5, "raman_active": false, "kinetic_energy": "O 67%, As 25%", "motion": "bends As₂O₅ groups"}, {"frequency_cm-1": 275, "symmetry": "Ag", "relative_intensity": null, "raman_active": true, "kinetic_energy": "O 80%", "motion": "stretches Nd–O"}, {"frequency_cm-1": 280, "symmetry": "Au", "relative_intensity": 17, "raman_active": false, "kinetic_energy": "O 76%, As 20%", "motion": "bends As₄O₈ groups"}, {"frequency_cm-1": 292, "symmetry": "Au", "relative_intensity": 15, "raman_active": false, "kinetic_energy": "O 82%", "motion": "stretches Nd–O"}, {"frequency_cm-1": 306, "symmetry": "Ag", "relative_intensity": null, "raman_active": true, "kinetic_energy": "O 91%", "motion": "stretches Nd–O"}, {"frequency_cm-1": 317, "symmetry": "Au", "relative_intensity": 8, "raman_active": false, "kinetic_energy": "O 73%, As 27%", "motion": "bends As₄O₈ groups"}, {"frequency_cm-1": 318, "symmetry": "Ag", "relative_intensity": null, "raman_active": true, "kinetic_energy": "O 86%", "motion": "bends As₄O₈ groups"}, {"frequency_cm-1": 332, "symmetry": "Ag", "relative_intensity": null, "raman_active": true, "kinetic_energy": "O 82%, As 16%", "motion": "bends As₂O₅ groups"}, {"frequency_cm-1": 333, "symmetry": "Au", "relative_intensity": 28, "raman_active": false, "kinetic_energy": "O 80%, As 19%", "motion": "bends As₄O₈ groups"}, {"frequency_cm-1": 344, "symmetry": "Au", "relative_intensity": 35, "raman_active": false, "kinetic_energy": "O 80%, As 19%", "motion": "bends As₂O₅ groups"}, {"frequency_cm-1": 360, "symmetry": "Ag", "relative_intensity": null, "raman_active": true, "kinetic_energy": "O 82%, As 18%", "motion": "bends As₄O₈ groups"}, {"frequency_cm-1": 361, "symmetry": "Au", "relative_intensity": 23, "raman_active": false, "kinetic_energy": "O 86%", "motion": "bends As₄O₈ groups"}, {"frequency_cm-1": 374, "symmetry": "Ag", "relative_intensity": null, "raman_active": true, "kinetic_energy": "O 92%", "motion": "bends As₂O₅ groups"}, {"frequency_cm-1": 377, "symmetry": "Au", "relative_intensity": 26, "raman_active": false, "kinetic_energy": "O 91%", "motion": "bends As₂O₅ groups"}, {"frequency_cm-1": 397, "symmetry": "Ag", "relative_intensity": null, "raman_active": true, "kinetic_energy": "O 77%, As 23%", "motion": "stretches Nd–O"}, {"frequency_cm-1": 398, "symmetry": "Au", "relative_intensity": 8, "raman_active": false, "kinetic_energy": "O 90%", "motion": "bends As₂O₅ groups"}, {"frequency_cm-1": 401, "symmetry": "Ag", "relative_intensity": null, "raman_active": true, "kinetic_energy": "O 83%, As 16%", "motion": "bends As₂O₅ groups"}, {"frequency_cm-1": 428, "symmetry": "Au", "relative_intensity": 9, "raman_active": false, "kinetic_energy": "O 66%, As 34%", "motion": "stretches As–O"}, {"frequency_cm-1": 438, "symmetry": "Ag", "relative_intensity": null, "raman_active": true, "kinetic_energy": "O 82%, As 17%", "motion": "stretches Nd–O"}, {"frequency_cm-1": 440, "symmetry": "Au", "relative_intensity": 7, "raman_active": false, "kinetic_energy": "O 86%", "motion": "bends As₂O₅ groups"}, {"frequency_cm-1": 449, "symmetry": "Ag", "relative_intensity": null, "raman_active": true, "kinetic_energy": "O 80%, As 19%"}, {"frequency_cm-1": 470, "symmetry": "Ag", "relative_intensity": null, "raman_active": true, "kinetic_energy": "O 90%", "motion": "bends As₂O₅ groups"}, {"frequency_cm-1": 474, "symmetry": "Au", "relative_intensity": 46, "raman_active": false, "kinetic_energy": "O 87%", "motion": "bends As₂O₅ groups"}, {"frequency_cm-1": 503, "symmetry": "Au", "relative_intensity": 42, "raman_active": false, "kinetic_energy": "O 80%, As 20%", "motion": "stretches As–O"}, {"frequency_cm-1": 508, "symmetry": "Ag", "relative_intensity": null, "raman_active": true, "kinetic_energy": "O 78%, As 21%", "motion": "stretches As–O"}, {"frequency_cm-1": 513, "symmetry": "Au", "relative_intensity": 22, "raman_active": false, "kinetic_energy": "O 82%, As 18%", "motion": "stretches As–O"}, {"frequency_cm-1": 528, "symmetry": "Ag", "relative_intensity": null, "raman_active": true, "kinetic_energy": "O 87%", "motion": "stretches As–O"}, {"frequency_cm-1": 577, "symmetry": "Ag", "relative_intensity": null, "raman_active": true, "kinetic_energy": "O 88%", "motion": "stretches As–O"}, {"frequency_cm-1": 577, "symmetry": "Au", "relative_intensity": 12, "raman_active": false, "kinetic_energy": "O 94%", "motion": "stretches As–O antisymmetrically"}, {"frequency_cm-1": 580, "symmetry": "Ag", "relative_intensity": null, "raman_active": true, "kinetic_energy": "O 93%", "motion": "stretches As–O antisymmetrically"}, {"frequency_cm-1": 615, "symmetry": "Au", "relative_intensity": 100, "raman_active": false, "kinetic_energy": "O 85%, As 15%", "motion": "stretches As–O"}, {"frequency_cm-1": 624, "symmetry": "Au", "relative_intensity": 86, "raman_active": false, "kinetic_energy": "O 88%", "motion": "stretches As–O"}, {"frequency_cm-1": 628, "symmetry": "Ag", "relative_intensity": null, "raman_active": true, "kinetic_energy": "O 83%, As 16%", "motion": "stretches As–O antisymmetrically"}, {"frequency_cm-1": 651, "symmetry": "Au", "relative_intensity": 9, "raman_active": false, "kinetic_energy": "O 86%", "motion": "stretches As–O antisymmetrically"}, {"frequency_cm-1": 661, "symmetry": "Ag", "relative_intensity": null, "raman_active": true, "kinetic_energy": "O 86%", "motion": "stretches As–O"}, {"frequency_cm-1": 669, "symmetry": "Ag", "relative_intensity": null, "raman_active": true, "kinetic_energy": "O 86%", "motion": "stretches As–O"}, {"frequency_cm-1": 690, "symmetry": "Au", "relative_intensity": 78, "raman_active": false, "kinetic_energy": "O 87%", "motion": "stretches As–O"}, {"frequency_cm-1": 771, "symmetry": "Ag", "relative_intensity": null, "raman_active": true, "kinetic_energy": "O 86%", "motion": "stretches As–O"}, {"frequency_cm-1": 782, "symmetry": "Au", "relative_intensity": 16, "raman_active": false, "kinetic_energy": "O 89%", "motion": "stretches As–O"}, {"frequency_cm-1": 788, "symmetry": "Au", "relative_intensity": 28, "raman_active": false, "kinetic_energy": "O 89%", "motion": "stretches As–O"}, {"frequency_cm-1": 798, "symmetry": "Ag", "relative_intensity": null, "raman_active": true, "kinetic_energy": "O 90%", "motion": "stretches As–O"}, {"frequency_cm-1": 801, "symmetry": "Au", "relative_intensity": 11, "raman_active": false, "kinetic_energy": "O 89%", "motion": "stretches As–O"}, {"frequency_cm-1": 807, "symmetry": "Ag", "relative_intensity": null, "raman_active": true, "kinetic_energy": "O 92%", "motion": "stretches As–O"}, {"frequency_cm-1": 808, "symmetry": "Au", "relative_intensity": 33, "raman_active": false, "kinetic_energy": "O 89%", "motion": "stretches As–O"}, {"frequency_cm-1": 836, "symmetry": "Ag", "relative_intensity": null, "raman_active": true, "kinetic_energy": "O 88%", "motion": "stretches As–O symmetrically"}]}, "structure": {"cell": {"a": 6.911, "b": 7.686, "c": 9.709, "alpha": 96.06, "beta": 104.14, "gamma": 104.46}, "sites": [["Nd", "2i", 0.2198, 0.0321, 0.4054], ["Nd", "2i", 0.2485, 0.5574, 0.3809], ["As", "2i", 0.1774, 0.2767, 0.0644], ["As", "2i", 0.2515, 0.4208, 0.7123], ["As", "2i", 0.3077, 0.8482, 0.7049], ["As", "2i", 0.3179, 0.7394, 0.0827], ["O", "2i", 0.0034, 0.2761, 0.6709], ["O", "2i", 0.1013, 0.8157, 0.9932], ["O", "2i", 0.1281, 0.9554, 0.6274], ["O", "2i", 0.1388, 0.6032, 0.6423], ["O", "2i", 0.1794, 0.516, 0.1152], ["O", "2i", 0.2219, 0.2512, 0.2438], ["O", "2i", 0.3436, 0.3691, 0.5616], ["O", "2i", 0.3621, 0.8358, 0.2602], ["O", "2i", 0.409, 0.8336, 0.5532]], "relaxed_in": "r²SCAN", "starting_structure": "a calculated one from the Materials Project"}, "ground_state": {"method": "r²SCAN", "program": "our DFT code", "energy_above_hull_meV_per_atom": 1, "magnetic_order_without_4f_moments": "none"}, "notes_on_the_results": {"notes": ["The second strongest line, at 624 cm⁻¹, is 86% as strong as the strongest, so a small error could make them change places.", "The Born charges, as means over directions and each element's atoms, are 4.06 for Nd, 2.62 for As and −2.07 for O. A line's dipole needn't follow from the mean Born charges, since their principal values run from 3.37 to 4.94 for Nd, from 1.87 to 3.51 for As and from −4.07 to −0.82 for O.", "The polar mode at 22 cm⁻¹ is so soft that a small error in the forces would move it far.", "The lowest vibration at Γ, at 22 cm⁻¹, is too near zero to tell whether the crystal would distort."]}, "run_times": {"this_property": ["Our DFT code, r²SCAN DFPT Γ-point phonons, permittivity and Born charges with their ground state (30 atoms, 24 k-points, 192-point k-mesh for the field's response in a reduced basis): 34 min on 16 vCPUs (AMD EPYC 9R45)."]}}